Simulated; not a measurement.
{"formula": "BaPt2S3", "space_group": "P4_12_12", "property": "point defect", "of": {"defect": "interstitial Pt"}, "method": {"name": "r²SCAN supercell at one k-point, searched from several starting structures in PBEsol, corrected for its size, and set against HSE06's band edges", "program": "VASP 6.6.1, with our DFT code for the band edges and the permittivity, and pydefect 0.10.1 for the correction"}, "notes": ["Charges from +4 to −2 were calculated, in a supercell of 48 atoms whose images lie 9.6 Å apart. There, at one mean-value k-point, away from Γ, VASP relaxed 13 defect structures with PBEsol, and then, with r²SCAN, the best at each charge that the defect held. A relaxation stops, often at its first step in the second functional, once it is predicted to gain under 4 meV more in the first or 8 meV in the second, and that gain is counted. One that runs out of steps may have up to 50 meV left. The size correction (after Kumagai and Oba) uses a static permittivity of 13.5 to 17.0 by axis.", "The band edges are HSE06's, by our DFT code, 2.1 eV apart. Aligned by the mean electrostatic potential, HSE06's valence-band top lies 0.52 eV below r²SCAN's, and its conduction-band bottom 0.34 eV above r²SCAN's, whose gap is 1.21 eV with the supercell's settings. These values leave out spin–orbit coupling, which narrows the ground state's gap by 0.02 eV. Unless it is said below, a deep level stays put while those edges move, so its depth changes by that edge's shift.", "Each charge's spin was chosen at a k-point that splits degenerate levels, and in PBEsol unless another came close there, so a higher one may be the true one. Only its likeliest places were calculated, so a lower one may have been missed. Only the nearest neighbours are listed, so longer bonds may be left out.", "The remaining notes are on the crystal's structure and ground state.", "The gap in r²SCAN is typically 20 to 30% too narrow, by our tests."], "caution": "Some of these results are doubtful; see the notes after them.", "structure": {"cell": {"a": 6.815, "c": 12.387}, "sites": [["Ba", "4a", 0.1768, 0.1768, 0], ["Pt", "8b", 0.0062, 0.25, 0.3749], ["S", "4a", 0.7444, 0.7444, 0], ["S", "8b", 0.165, 0.256, 0.7461]], "relaxed_in": "r²SCAN", "starting_structure": "a measured one from the Crystallography Open Database"}, "values": {"stable_charges": null, "transition_levels": null, "formation_energy_with_fermi_level_at_valence_band_top_eV": null, "formation_energy_with_fermi_level_in_mid_gap_eV": null}, "ground_state": {"method": "r²SCAN", "program": "our DFT code", "energy_above_hull_meV_per_atom": 0, "magnetic_order": "none"}, "notes_on_the_results": {"notes": ["The defect's levels aren't settled, since at a charge of −2 the whole cell rearranged. Started from the same rearrangement, the perfect supercell gains nothing that matters in PBEsol, so the rearrangement is the defect's own, and reaches too far for this cell.", "The study goes on without counting those runs of the defect, so none of the numbers below is settled. That leaves no calculated state at a charge of −2, though one there may be stable. It may lie far lower, so any formation energy below may be far too high, and any charge beyond those that were calculated is a guess. As the Fermi level rises through the gap, the defect's charge goes from +2 to +1, then 0. (+2/+1) lies 0.30 eV above the valence-band top and 1.77 eV below the conduction-band bottom. (+1/0) lies 0.67 eV above the valence-band top and 1.40 eV below the conduction-band bottom.", "At a charge of +2, it has 3 S at 2.33 to 2.39 Å, and one S atom has moved 0.8 Å towards it. At a charge of +1, with one unpaired electron and 49% of the atoms' spin on one Pt, it has 3 S at 2.33 to 2.58 Å, and 2 Ba atoms have moved 0.7 Å away from it. At a charge of 0, it has 2 S at 2.26 Å.", "Formation energy, not settled: 1.30 eV with the Fermi level in mid-gap (0.32 eV at the valence-band top and 1.30 eV at the conduction-band bottom), under the conditions of growth that favour the defect most, with a chemical potential, counted from the element at 0 K, of 0.00 eV for Pt, in equilibrium with elemental Pt. Under the conditions that favour it least, it costs 0.82 eV more.", "At a charge of +1 the defect can capture an electron from the conduction-band bottom, which frees 1.40 eV. Its luminescence isn't settled, since its levels aren't, so these numbers are only for information. The atoms then rearrange, by 26.4 amu^½ Å in mass-weighted distance, and give 0.53 eV to phonons, so the emission peaks at 0.87 eV. Of that relaxation, 0.12 eV is the correction for the cell's size, mostly for the ions' polarisation beyond it. The motion and its forces are only those within the cell. An atom moves by 1.5 Å or more, so that distance is too long if a like site lies nearer. By the forces that set off that motion, the phonons' mean energy is 17 meV, and so the Huang–Rhys factor is 32. That makes the band 0.22 eV wide at half its height in the cold, and 0.40 eV at 300 K. The two states' parabolas cross 0.36 eV up, which is the classical barrier to capture without light. Any error in HSE06's gap passes into these energies.", "At a charge of 0 and −2 at least one starting structure didn't settle, or rearranged the whole cell, and is left out. Where Pt has a partly filled d or f shell, its levels are less sure, since r²SCAN misplaces such a shell.", "These further numbers aren't settled. A state at a charge of −2 isn't counted, since the whole cell rearranged. If it is counted, then by r²SCAN's own states, at +2, +1, 0, −1 and −2, the uncounted state at a charge of −2 misses being stable by 0.58 eV. A carrier in a wide orbital is counted from its band edge there, and moves with it from r²SCAN to HSE06. The energy of so spread an electron depends on the cell. At its one k-point, the perfect crystal's lowest empty level lies 0.15 eV above the conduction-band bottom.", "Another form of this crystal is 4 meV per atom lower, so this one may be unstable to a distortion that this supercell can't hold."], "on_the_method": {"known_error": "This sort of defect wasn't checked systematically, but donors' levels deeper than 0.1 eV were 0.4 eV from measured ones on average, and anion vacancies' 0.6 eV; formation energies were 0.5 eV off for Schottky and Frenkel pairs, nearly all in halides, and a like calculation of neutral oxygen vacancies was 0.8 eV off."}}, "run_times": {"this_property": ["Our DFT code, r²SCAN single point (24 atoms, 16 k-points): 16 s on 4 vCPUs (AMD EPYC).", "Our DFT code, HSE06 single point with band energies (24 atoms, 32 k-points, bands at 3 k-points): 3.0 min on 32 vCPUs (AMD EPYC).", "Our DFT code, r²SCAN single point with band energies (24 atoms, 75 k-points, bands at 4 k-points): 16 s on 16 vCPUs (AMD EPYC).", "Our DFT code, r²SCAN DFPT Γ-point phonons, permittivity and Born charges with their ground state (24 atoms, 36 k-points, further k-points of its own for the field's response): 3.7 min on 16 vCPUs (AMD EPYC).", "pydefect, finite-size charge corrections, 16 runs: 3 s each on 4 vCPUs (AMD EPYC), summing to 48 s.", "Its runs, timed or not, include those on the perfect crystal, and any on an element, but not those behind its hull of competing phases."]}}